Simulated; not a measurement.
{"formula": "Sc2MgHfP4", "space_group": "P2/m", "property": "Bader charges", "method": {"name": "r²SCAN, with Bader's analysis of the density", "program": "our DFT code", "known_error": "In our tests on over 100 crystals, our DFT code's and VASP's mean charges of an element differed by 0.01 e in the median, and by about 0.3 e at most, in perchlorates, where our DFT code's match a calculation with all the electrons."}, "notes": ["Sites are numbered by element in the order of the structure's list, and are given only where an element's atoms differ by 0.05 e or more.", "A Bader charge is not an oxidation state: in a salt it's usually smaller, and in an alloy it also counts how the atoms share the space.", "Our own script averages the atoms' charges, and gives any maximum of the density on a bond between two like atoms of a non-metal or metalloid to those atoms.", "Electrons between the atoms, as in an electride, count as an atom's unless the density has a maximum there.", "The values leave out spin–orbit coupling."], "structure": {"cell": {"a": 6.491, "b": 3.748, "c": 6.517, "beta": 109.49}, "sites": [["Sc", "1a", 0, 0, 0], ["Sc", "1f", 0, 0.5, 0.5], ["Mg", "1e", 0.5, 0.5, 0], ["Hf", "1g", 0.5, 0, 0.5], ["P", "2m", 0.2513, 0, 0.7464], ["P", "2n", 0.2517, 0.5, 0.2543]], "relaxed_in": "r²SCAN", "starting_structure": "a calculated one from the Alexandria database"}, "values": {"mean_charges_e": {"Sc": 1.71, "Mg": 1.68, "Hf": 1.96, "P": -1.77}, "charges_of_unlike_sites_e": {"P1": -1.8, "P2": -1.73}, "mean_basin_volumes_Å3": {"Sc": 10.5, "Mg": 5.7, "Hf": 13.2, "P": 27.4}}, "ground_state": {"method": "r²SCAN", "program": "our DFT code", "energy_above_hull_meV_per_atom": 44, "magnetic_order": "none"}, "run_times": {"this_property": ["Our DFT code, r²SCAN single point with Bader charges (8 atoms, 616 k-points): 11 s on 16 vCPUs (AMD EPYC)."]}}